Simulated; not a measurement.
{"formula": "Zr2ON2", "space_group": "Pnma", "property": "spin–orbit splittings at the band edges", "method": {"name": "r²SCAN with spin–orbit coupling", "program": "dft", "known_error": "In our tests on 11 semiconductors with no atom heavier than tellurium, r²SCAN's split-off energies were typically 5% under the measured ones (in Carrier and Wei, arXiv:cond-mat/0403409), while its gaps are usually too narrow, and its spin splittings have had only one test against measurement (Sakano et al., arXiv:1205.3005)."}, "notes": ["The bands, and so the gap, were made self-consistent with spin–orbit coupling, with no atom moved.", "The crystal has an inversion, which with time reversal keeps every level twofold, so no band's spins are split."], "caution": "The crystal's structure or ground state is in some doubt; see the notes after the results.", "values": {"r²SCAN_gap_without_the_coupling_eV": 0.23, "r²SCAN_gap_with_the_coupling_eV": 0.23, "valence_top_at": "Γ", "conduction_bottom_at": "Γ", "valence_spin_splitting_meV": 0, "valence_spin_splitting_coefficient_α_eV_Å": 0, "conduction_spin_splitting_meV": 0, "conduction_spin_splitting_coefficient_α_eV_Å": 0}, "structure": {"cell": {"a": 8.533, "b": 3.126, "c": 8.467}, "sites": [["Zr", "4c", 0.0046, 0.25, 0.1781], ["Zr", "4c", 0.1811, 0.25, 0.5016], ["O", "4c", 0.2743, 0.25, 0.1894], ["N", "4c", 0.1234, 0.25, 0.9441], ["N", "4c", 0.4524, 0.25, 0.8671]], "relaxed_in": "r²SCAN", "starting_structure": "a calculated one from the Materials Project"}, "ground_state": {"method": "r²SCAN", "program": "dft", "energy_above_hull_meV_per_atom": 100, "magnetic_order": "none"}, "notes_on_the_results": {"notes": ["Without the coupling, neither edge is a threefold level that lies clear of the other bands, so no split-off energy is given.", "The remaining notes are on the crystal's structure and ground state.", "The crystal lies 100 meV per atom above another structure of this formula, one from the Materials Project in space group P1.", "In r²SCAN, a gap as narrow as this crystal's is often half the real one, or less."]}, "run_times": {"this_property": ["r²SCAN+SOC single point with band energies (20 atoms, 84 k-points, with a search for the band edges over many further k-points): 30 s on 16 vCPUs (Intel Xeon)."]}}